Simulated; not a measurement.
{"series": "Capture at the levels of F_O–Zr_Hf in monoclinic HfO₂", "what_changes": "the charge", "about": "These values are gathered from the members' own records, and the series may have further members that aren't given here. A pair of members is compared in the methods that have both. The methods disagree on it if two put it in opposite orders, each by more than any stated margin, and it's otherwise too close to tell if one is within that margin. Signs are counted likewise. A percentage is null where the mean size is within the margin. Agreement between methods doesn't show that they're right.", "quantities": [{"quantity": "the level above the valence band, in eV", "methods_and_checks": ["DFT, in supercells of 120 to 224 sites, with the screened hybrid HSE06, r²SCAN with 1/ε∞ of exact exchange (DD-r²SCAN), the middle-range hybrid HISS and plain r²SCAN. Each has its own band edges and its own curves, along the line between the two charges' minima. A small v is a vacancy. HSE06's levels passed their lab check, missing 55 measured ones, mostly in Si, Ge and GaN, by 0.13 eV on average (10% of the gap), while HISS's and r²SCAN's failed it. HSE06's differences within a host missed by 0.14 eV, nearly their own mean size, its only three in oxides were about 0.4 eV too shallow, and no gate oxide or silicon nitride was checked."], "members": [{"member": "(+1/0)", "note": "It lies on site 2 of O's 2 kinds (3 Hf at a mean 2.08 Å in the crystal).", "HSE06": 5.2, "DD-r²SCAN": 5.65, "HISS": 5.83, "r²SCAN": 4.36}, {"member": "(0/-1)", "note": "It lies on site 2 of O's 2 kinds (3 Hf at a mean 2.08 Å in the crystal). Its own record has further notes. It's outside the gap in r²SCAN.", "HSE06": 5.6, "DD-r²SCAN": 6.17, "HISS": 6.45, "r²SCAN": 4.71}], "agreement": {"margin": 0.03, "all methods": {"on_each_member's_sign": {"agree": 2, "disagree": 0}, "on_each_pair's_order": {"disagree": 0}}, "DD-r²SCAN against HSE06": {"on_each_member's_sign": {"agree": 2, "disagree": 0}, "on_each_pair's_order": {"disagree": 0}, "mean_difference": 0.51, "mean_absolute_difference_as_percent_of_the_mean_size": 9.4, "mean_absolute_difference_in_changes_between_members_as_percent_of_their_mean_size": 30.0}, "HISS against HSE06": {"on_each_member's_sign": {"agree": 2, "disagree": 0}, "on_each_pair's_order": {"disagree": 0}, "mean_difference": 0.74, "mean_absolute_difference_as_percent_of_the_mean_size": 13.7, "mean_absolute_difference_in_changes_between_members_as_percent_of_their_mean_size": 55.0}, "r²SCAN against HSE06": {"on_each_member's_sign": {"agree": 2, "disagree": 0}, "on_each_pair's_order": {"disagree": 0}, "mean_difference": -0.865, "mean_absolute_difference_as_percent_of_the_mean_size": 16.0, "mean_absolute_difference_in_changes_between_members_as_percent_of_their_mean_size": 12.5}}}, {"quantity": "the mean of the two charges' relaxation energies, in eV", "methods_and_checks": ["DFT, in supercells of 120 to 224 sites, with the screened hybrid HSE06, r²SCAN with 1/ε∞ of exact exchange (DD-r²SCAN), the middle-range hybrid HISS and plain r²SCAN. Each has its own band edges and its own curves, along the line between the two charges' minima. A small v is a vacancy. These missed their lab check: 20 in HSE06, mostly in GaN, were too large by 0.17 eV on average (53% of their mean), as an offset and not a factor, though changes within a host were good to 28%."], "members": [{"member": "(+1/0)", "note": "It lies on site 2 of O's 2 kinds (3 Hf at a mean 2.08 Å in the crystal). HSE06's, DD-r²SCAN's, HISS's and r²SCAN's rest on an extended curve.", "HSE06": 0.85, "DD-r²SCAN": 0.93, "HISS": 0.98, "r²SCAN": 0.71}, {"member": "(0/-1)", "note": "It lies on site 2 of O's 2 kinds (3 Hf at a mean 2.08 Å in the crystal). Its own record has further notes. r²SCAN's rests on an extended curve.", "HSE06": 0.71, "DD-r²SCAN": 0.79, "HISS": 0.87, "r²SCAN": 0.51}], "agreement": {"margin": 0.03, "all methods": {"on_each_member's_sign": {"agree": 2, "disagree": 0}, "on_each_pair's_order": {"disagree": 0}}, "DD-r²SCAN against HSE06": {"on_each_member's_sign": {"agree": 2, "disagree": 0}, "on_each_pair's_order": {"disagree": 0}, "mean_difference": 0.08, "mean_absolute_difference_as_percent_of_the_mean_size": 10.3, "mean_absolute_difference_in_changes_between_members_as_percent_of_their_mean_size": 0.0}, "HISS against HSE06": {"on_each_member's_sign": {"agree": 2, "disagree": 0}, "on_each_pair's_order": {"disagree": 0}, "mean_difference": 0.145, "mean_absolute_difference_as_percent_of_the_mean_size": 18.6, "mean_absolute_difference_in_changes_between_members_as_percent_of_their_mean_size": 21.4}, "r²SCAN against HSE06": {"on_each_member's_sign": {"agree": 2, "disagree": 0}, "on_each_pair's_order": {"disagree": 0}, "mean_absolute_difference_as_percent_of_the_mean_size": 21.8, "mean_absolute_difference_in_changes_between_members_as_percent_of_their_mean_size": 42.9}}}, {"quantity": "the classical barrier to capturing an electron, in eV, where the level is in the gap and the curves give one under 2.5", "methods_and_checks": ["DFT, in supercells of 120 to 224 sites, with the screened hybrid HSE06, r²SCAN with 1/ε∞ of exact exchange (DD-r²SCAN), the middle-range hybrid HISS and plain r²SCAN. Each has its own band edges and its own curves, along the line between the two charges' minima. A small v is a vacancy. These missed their lab check: half of 16 in HSE06 were 0.12 to 2.3 eV where the measured activation energy is under 0.09, so a high one doesn't show that the real capture is slow."], "members": [{"member": "(+1/0)", "note": "It lies on site 2 of O's 2 kinds (3 Hf at a mean 2.08 Å in the crystal). HSE06's, DD-r²SCAN's, HISS's and r²SCAN's rest on an extended curve.", "HSE06": 0.02, "DD-r²SCAN": 0.0, "HISS": 0.01, "r²SCAN": 0.06}, {"member": "(0/-1)", "note": "It lies on site 2 of O's 2 kinds (3 Hf at a mean 2.08 Å in the crystal). Its own record has further notes.", "DD-r²SCAN": 0.04}]}]}